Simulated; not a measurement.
{"formula": "FeCr2V3(PO4)6", "space_group": "P1", "property": "refractive index and optical absorption", "method": {"name": "r²SCAN+U by independent particles, moved to HSE06's gap, without excitons, local fields, phonons or spin–orbit coupling", "program": "dft", "known_error": "We have no test on magnets, and in our tests on 54 other crystals with direct gaps over 1.2 eV, it missed the refractive index measured below the gap by 3% on average."}, "notes": ["HSE06 can hold up moments and open a false gap in a compound that is really a metal, as many with one d electron or a mixed valence are.", "The onsets share the error of HSE06's gap. In our tests on 44 magnetic insulators of 3d metals, HSE06 missed the measured gap, mostly an edge of absorption, by 0.7 eV on average, and was usually too wide.", "Coordinates of k are in the reciprocal axes of the conventional cell.", "The remaining notes are on the crystal's structure and ground state.", "In our tests on oxides, the gap in r²SCAN with a U missed measured ones by 0.5 eV on average, and was about as often too wide as too narrow.", "r²SCAN+U can choose the wrong magnetic order, or give one to a crystal that really has none.", "With a U, an order of the d orbitals can distort a crystal far more than it really does."], "caution": "Some of these results are doubtful; see the notes after them.", "values": {"refractive_index_at_long_wavelengths": 1.84, "electronic_permittivity": 3.38, "refractive_index_at_589_nm": 1.91, "refractive_index_at_589_nm_by_polarisation": {"at 51° from c": 1.88, "at 57° from b": 1.89, "at 35° from b": 1.96}, "birefringence_at_long_wavelengths": 0.076, "birefringence_at_589_nm": 0.075, "abbe_number": null, "onset_of_direct_absorption_at_1_per_μm_eV": 2.42, "onset_above_band_gap_eV": 0.09, "onset_of_direct_absorption_at_10_per_μm_eV": 3.82, "direct_absorption_at_589_nm_per_μm": 0, "efficiency_of_an_ideal_solar_cell_0.5_μm_thick_by_direct_absorption_percent": 11.9}, "structure": {"cell": {"a": 8.28, "b": 8.291, "c": 8.34, "alpha": 61.88, "beta": 62, "gamma": 62.04}, "sites": [["Fe", "1a", 0, 0, 0], ["Cr", "1a", 0.1467, 0.1449, 0.1445], ["Cr", "1a", 0.6467, 0.6458, 0.6468], ["V", "1a", 0.2877, 0.2892, 0.2865], ["V", "1a", 0.5024, 0.5043, 0.5065], ["V", "1a", 0.7906, 0.7849, 0.7871], ["P", "1a", 0.1006, 0.6925, 0.3943], ["P", "1a", 0.1935, 0.5987, 0.8963], ["P", "1a", 0.3961, 0.0999, 0.6944], ["P", "1a", 0.5996, 0.8952, 0.1936], ["P", "1a", 0.6939, 0.3939, 0.101], ["P", "1a", 0.8965, 0.1919, 0.5988], ["O", "1a", 0.0403, 0.6438, 0.8183], ["O", "1a", 0.0504, 0.2084, 0.3941], ["O", "1a", 0.0869, 0.8972, 0.2414], ["O", "1a", 0.1432, 0.5385, 0.3189], ["O", "1a", 0.1509, 0.7516, 0.9726], ["O", "1a", 0.2064, 0.3933, 0.048], ["O", "1a", 0.2427, 0.0834, 0.8994], ["O", "1a", 0.2537, 0.6484, 0.472], ["O", "1a", 0.3235, 0.1426, 0.54], ["O", "1a", 0.3936, 0.0488, 0.2099], ["O", "1a", 0.3989, 0.5848, 0.7443], ["O", "1a", 0.4712, 0.2537, 0.6554], ["O", "1a", 0.5383, 0.3224, 0.1375], ["O", "1a", 0.551, 0.8934, 0.7101], ["O", "1a", 0.5833, 0.7407, 0.3993], ["O", "1a", 0.6447, 0.822, 0.0392], ["O", "1a", 0.6507, 0.4679, 0.2542], ["O", "1a", 0.7104, 0.5488, 0.8946], ["O", "1a", 0.7427, 0.3972, 0.5845], ["O", "1a", 0.7524, 0.9705, 0.1565], ["O", "1a", 0.8236, 0.0365, 0.6393], ["O", "1a", 0.8953, 0.7057, 0.5476], ["O", "1a", 0.8998, 0.2405, 0.0835], ["O", "1a", 0.9717, 0.1492, 0.7525]], "relaxed_in": "r²SCAN+U (U = 2.5 eV on Fe, 1 eV on Cr and 1 eV on V)", "starting_structure": "a calculated one from the Materials Project"}, "ground_state": {"method": "r²SCAN+U", "program": "dft", "energy_above_hull_meV_per_atom": 56, "magnetic_order": "ferrimagnetic", "kind_of_order_is_decided_in_this_method": false}, "notes_on_the_results": {"notes": ["Every transition is moved up by 1.35 eV, which makes the least direct gap 2.35 eV, as in HSE06. The band gap in HSE06 is 2.32 eV, and without phonons nothing is absorbed between the two.", "The transition across r²SCAN+U's least direct gap, at the zone-boundary point k = (0.5, 0, 0.5), is forbidden or nearly so: its Kane energy 2|p|²/m is under 0.01 eV. No transition at that point up to 3.0 eV higher has a mean Kane energy of 1 eV.", "Some polarisation reaches 1 per μm at 2.40 eV, and at 2.55 eV all of them do, a spread of 0.15 eV. The first polarisation lies at 53° from c and the last at 19° from b, 68° apart.", "Up to 9 eV, the mean ε₂, smoothed by 0.1 eV, has 5 peaks, of which the lowest in energy and the most prominent are 0.58 at 2.8 eV, 0.87 at 3.9 eV, 1.6 at 4.9 eV and 2.4 at 7.6 eV.", "The mean index rises by 0.0647 from 656 to 486 nm, for an Abbe number of 14.1, which doesn't count, since the crystal absorbs at or near those wavelengths.", "Sunlight (AM1.5G) offers 8.6 mA/cm² above the band gap of 2.32 eV, of which a film 500 nm thick on a mirror, with no reflection at its front, absorbs 6.4. With only the radiative loss of a perfect absorber with that gap, a film's efficiency would be 11.9%. That is as uncertain as the absorption near the edge.", "The shift exceeds the gap that it corrects, so the strength of the absorption near the edge is uncertain. Where that absorption is strong, the index is uncertain too, even at long wavelengths. In a magnet one shift for all transitions is crude, and those within an ion's own shell, which colour many such crystals, are missing.", "The remaining notes are on the crystal's structure and ground state.", "The crystal's structure is within 0.1 Å of space group R3.", "The crystal's relaxation began in space group R3 with 36 atoms in the primitive cell, and didn't keep that symmetry.", "The magnetic order is undecided, since the lowest states are too close to rank with confidence."]}, "run_times": {"this_property": ["HSE06 single point with band energies (36 atoms, 3×3×3 k-mesh, bands at 8 k-points, spin-polarised): 4.8 min on 32 vCPUs (Intel Xeon).", "r²SCAN+U single point with independent-particle optics (36 atoms, 144 k-points, 72-point k-mesh for the optics, 257 bands, k·p interpolation between the k-points, spin-polarised): 3.8 min on 16 vCPUs (AMD EPYC).", "r²SCAN+U single point with independent-particle optics (36 atoms, 144 k-points, 1 k-point for the optics, 75 empty bands, spin-polarised): 8.0 min on 16 vCPUs (AMD EPYC).", "Together these used 5.7 vCPU-hours."]}}